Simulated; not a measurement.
{"formula": "WFeNi14", "space_group": "P4/mmm", "property": "magnetocrystalline anisotropy and orbital moments", "method": {"name": "r²SCAN with spin–orbit coupling, in the projected form, by second variation, summed by tetrahedra", "program": "dft", "known_error": "On 20 ferromagnetic metals in our tests, given their measured structures and orders, it had the measured easy direction for 16 and the anisotropy constant within a factor of two for 10, but another order can reverse its sign. r²SCAN has no unique form for spins that can tilt. On 60 random magnets with small cells, in the DFT code but with smearing, older PAW data and coarser k-meshes, the spin–orbit part in its multicollinear form, which we trust less, differed from the projected form's by a median of 21%, and had the other sign for 6. In the projected form, second variation came within 10% of self-consistent runs for 56 of the 58 of those that had both."}, "notes": ["With so heavy an element, second variation can be a third off a self-consistent result.", "The anisotropy is for 0 K, and includes the dipolar energy. We haven't tested the orbital moments against measurements.", "An element's sites are numbered as they come in the structure.", "The remaining notes are on the crystal's structure and ground state.", "r²SCAN puts the magnetic metals Cr, Fe and Co too low in energy beside many of their compounds, so one that has been made can seem unstable, most of all where that element is among its competing phases.", "r²SCAN can give a metal moments that are too large, or that the real one lacks, and can choose the wrong order."], "values": {"anisotropy_constant_MJ_per_m3": -0.27, "anisotropy_energy_meV_per_magnetic_atom": -0.022, "easy_plane_at_right_angles_to": "c", "direction_is_clear_of_the_k_point_error": true, "field_that_turns_it_out_of_the_plane_T": 0.94, "spin_magnetisation_T": 0.71, "orbital_moments_μB": {"spins along c": {"W": 0.033, "Fe": 0.054, "Ni1": 0.085, "Ni2": 0.071, "Ni3": 0.044, "Ni4": 0.024, "Ni5": 0.039}, "spins along a": {"W": 0.019, "Fe": 0.054, "Ni1": 0.087, "Ni2": 0.064, "Ni3": 0.046, "Ni4": 0.02, "Ni5": 0.034}}}, "structure": {"cell": {"a": 4.99, "c": 7.007}, "sites": [["W", "1a", 0, 0, 0], ["Fe", "1c", 0.5, 0.5, 0], ["Ni", "1b", 0, 0, 0.5], ["Ni", "1d", 0.5, 0.5, 0.5], ["Ni", "2e", 0, 0.5, 0.5], ["Ni", "2f", 0, 0.5, 0], ["Ni", "8r", 0.2513, 0.2513, 0.253]], "relaxed_in": "r²SCAN", "starting_structure": "a calculated one from the Alexandria database"}, "ground_state": {"method": "r²SCAN", "program": "dft", "energy_above_hull_meV_per_atom": 43, "magnetic_order": "ferromagnetic"}, "notes_on_the_results": {"notes": ["Spin–orbit coupling is added to the collinear state by second variation. In r²SCAN the spin moments within atomic spheres are W −0.04, Fe 3.29, Ni1 0.92, Ni2 0.74, Ni3 0.74, Ni4 0.37, Ni5 0.55 μB. The magnetic atoms are taken to be those of Fe, Ni1, Ni2, Ni3 and Ni5.", "The spins lie in the plane at right angles to c. Along c they cost 0.0224 meV per magnetic atom more, so K = −0.268 MJ/m³, to within about 0.104 from the k-points and how they are summed.", "In meV per magnetic atom, the energy along a less that along c is made of −0.0163 from spin–orbit coupling in second variation with smearing, −0.0071 from removing the smearing and +0.0009 from the dipolar fields between the atoms (without a sample's shape). Half the change in each element's spin–orbit energy is W −0.0211, Fe −0.0006, Ni +0.0081. That splits what two elements cause together equally between them, and would add up to the first part if second order were exact.", "Orbital moments are means over a site's atoms, projected on orthogonalised (Löwdin) atomic orbitals, in second variation, and positive where parallel to the atom's spin.", "As a magnet it has no easy axis, and so no magnetic hardness.", "The dipolar part is summed over the spin density of the run without spin–orbit coupling. It leaves out each atom's field on itself, taking an atom to be all the points that lie nearest to it.", "In its projected form, r²SCAN sees the spin density only along the direction that is being tested, so a tilt of the spins away from that direction has no exchange field.", "By the DFT code's own check, the state without spin–orbit coupling may be unstable. No lower one was sought, and it could have another anisotropy.", "The finest k-mesh has 1,728 points. The directions' energies are summed on it by tetrahedra, which have no smearing but converge more slowly with the k-mesh. The density, the spin and orbital moments and the elements' shares have a Gaussian smearing of 0.1 eV. The PAW data and the cutoff, of 561 eV, are the defaults of the DFT code."]}, "run_times": {"this_property": ["r²SCAN single point (16 atoms, 216 k-points, spin-polarised): 33 s on 8 vCPUs (Intel Xeon).", "NumPy and SciPy, dipolar sum over the spin density: 7 s on 8 vCPUs (Intel Xeon).", "r²SCAN single point with force-theorem magnetic anisotropy, continued from the converged state (16 atoms, 216 k-points, 1,728-point k-mesh for the non-self-consistent bands, spin-polarised): 5.0 min on 8 vCPUs (Intel Xeon).", "Together these used 46 vCPU-minutes."]}}